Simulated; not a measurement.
{"material": "Mo on diamond(001)", "family": "contacts to diamond", "design": {"semiconductor": "diamond", "face": "(001)", "contact": "Mo", "termination": null}, "name": "Mo on diamond(001)", "semiconductor": "diamond", "semiconductor_face": "(001)", "contact": "Mo", "contact_structure": "bcc", "contact_space_group": "Im-3m", "spin": "none, so any magnetic order is left out", "terminating_element": null, "segregated_element": null, "method": "Periodic cells of alternating semiconductor and contact, each with two interfaces and its own orientation of the contact, which takes the strain. The learned potential PET-MAD chose each cell's endings and arrangement. Our DFT code then relaxed all but the semiconductor's middle in r²SCAN (PAW, 480 eV). A barrier joins r²SCAN's Fermi level to the bulk's HSE06 band edges through the electrostatic potential in that middle, with spin–orbit coupling in the valence edge. It and the interface energy are means of the cell's two interfaces. The interface energy is against the bulk semiconductor and the strained contact, whose strain energy is the learned potential's, at the chemical potentials given, which are in the middle of any range that is left free, and against the pure element for any added atoms. That with no reservoir has each cell at the potentials that favour it least, of those that the two crystals allow. A relaxation has settled once its forces are under 0.12 eV/Å and the next step promises under 0.03 eV, or once they are under 0.35 eV/Å and two steps have gained under 0.03 eV.", "check_against_measurements": {"summary": "This method failed its comparison with measurements on such contacts. Against published hole barriers of 38 contacts on bare or terminated diamond, it was 0.62 eV off (root mean square), and 0.31 eV too high on average. The difference between two contacts or terminations was 0.66 eV off, which ties with the 0.67 eV of predicting none. Compounds and interface energies are unchecked. That comparison came before terminated faces were made to keep their order, and a rerun of most of those cases was no better. The calculated gap is 5.30 eV, against a measured 5.47 (as quoted by Baumann and Nemanich, Journal of Applied Physics 83, 2072, 1998). So these values are this method's, and aren't known to be a real contact's.", "properties": {}}, "notes": ["every interface is clean and at 0 K; the search lets the outer 3 to 4 Å of each crystal mix, which for a reactive metal can take up most or all of the contact, as that may be only 11 Å thick", "the search is short and can miss the lowest arrangement, and the barriers have no image lowering or band bending", "the k-mesh is shifted to leave out the zone's centre, so states at a band's very edge aren't sampled; a negative barrier means that the Fermi level lies in the band, and its size is rough", "VASP supplied the band edges' small steps from the k-mesh to the true extrema, and the spin–orbit shift"], "electron_barrier_eV": 3.96, "hole_barrier_eV": 1.34, "hse06_band_gap_eV": 5.3, "interface_energy_J_per_m2": 4.02, "interface_energy_with_no_reservoir_J_per_m2": 4.02, "values_are": "means over the cells", "cells_without_a_result": 0, "barrier_standard_error_eV": 0.1, "barrier_standard_error_is": "from the 0.14 eV by which such a contact's cells usually scatter", "chemical_potentials_against_the_elements_eV": {"C": 0.0, "Mo": 0.0}, "cells": [{"contact_face": "(110)", "contact_strains_percent": [3.8, -2.1], "area_angstrom2": 57.1, "formula": "C198Mo48", "electron_barrier_eV": 3.97, "hole_barrier_eV": 1.33, "interface_energy_J_per_m2": 4.03, "k_mesh": [4, 4, 1], "largest_force_eV_per_angstrom": 0.228, "relaxation_settled": true, "thickest_mixed_layer_angstrom": 0.0, "contact_atoms": 48, "contact_atoms_over_3.6_angstrom_from_the_semiconductors": 32, "structure_from_the_learned_potential": {"lattice_angstrom": [[-7.553, 0.0, 0.0], [-2.518, -7.553, 0.0], [3.778, 0.657, 33.113]], "species": ["Mo", "Mo", "Mo", "Mo", "Mo", "Mo", "Mo", "Mo", "Mo", "Mo", "Mo", "Mo", "Mo", "Mo", "Mo", "Mo", "C", "C", "C", "C", "C", "C", "C", "C", "C", "C", "C", "C", "C", "C", "C", "C", "C", "C", "C", "C", "C", "C", "C", "C", "C", "C", "C", "C", "C", "C", "C", "C", "C", "C", "C", "C", "C", "C", "C", "C", "C", "C", "C", "C", "C", "C", "C", "C", "C", "C", "C", "C", "C", "C", "C", "C", "C", "C", "C", "C", "C", "C", "C", "C", "C", "C", "C", "C", "C", "C", "C", "C", "C", "C", "C", "C", "C", "C", "C", "C", "C", "C", "C", "C", "C", "C", "C", "C", "C", "C", "C", "C", "C", "C", "C", "C", "C", "C", "C", "C", "C", "C", "C", "C", "C", "C", "C", "C", "C", "C", "C", "C", "C", "C", "C", "C", "C", "C", "C", "C", "C", "C", "C", "C", "C", "C", "C", "C", "C", "C", "C", "C", "C", "C", "C", "C", "C", "C", "C", "C", "C", "C", "C", "C", "C", "C", "C", "C", "C", "C", "C", "C", "C", "C", "C", "C", "C", "C", "C", "C", "C", "C", "C", "C", "C", "C", "C", "C", "C", "C", "C", "C", "C", "C", "C", "C", "C", "C", "C", "C", "C", "C", "C", "C", "C", "C", "C", "C", "C", "C", "C", "C", "C", "C", "C", "C", "C", "C", "Mo", "Mo", "Mo", "Mo", "Mo", "Mo", "Mo", "Mo", "Mo", "Mo", "Mo", "Mo", "Mo", "Mo", "Mo", "Mo", "Mo", "Mo", "Mo", "Mo", "Mo", "Mo", "Mo", "Mo", "Mo", "Mo", "Mo", "Mo", "Mo", "Mo", "Mo", "Mo"], "cartesian_positions_angstrom": [[-6.292, -2.513, -12.841], [-6.274, -5.355, -12.834], [-8.827, -7.225, -12.831], [-3.755, -0.616, -12.807], [-8.825, -4.409, -12.802], [-3.762, -3.433, -12.72], [-1.263, -1.588, -12.718], [-3.771, -6.286, -12.658], [-7.546, -6.291, -10.658], [-5.028, -1.455, -10.649], [-7.546, -3.568, -10.65], [-5.037, -4.249, -10.573], [-7.539, -0.77, -10.567], [-5.02, -7.173, -10.468], [-2.521, -5.399, -10.457], [-2.513, -2.514, -10.417], [-1.205, -1.243, -8.904], [-3.829, -3.8, -8.902], [-3.778, -6.295, -8.892], [-3.864, -1.288, -8.892], [-8.721, -3.756, -8.899], [-8.727, -6.275, -8.871], [-6.365, -6.303, -8.879], [-6.327, -3.777, -8.866], [-6.258, -1.251, -8.863], [-1.256, -2.505, -8.04], [-3.772, -7.549, -8.038], [-3.78, -2.539, -8.038], [-6.311, -5.036, -8.031], [-8.798, -5.017, -8.026], [-3.778, -5.044, -8.034], [-8.797, -7.543, -8.027], [-3.79, -0.012, -8.038], [-6.29, -2.514, -8.031], [-2.52, -2.507, -7.123], [-10.06, -7.552, -7.117], [-5.048, -5.046, -7.114], [-2.52, 0.006, -7.12], [-2.517, -5.034, -7.116], [-5.043, -2.532, -7.109], [-7.542, -2.506, -7.113], [-5.035, -0.001, -7.102], [-7.548, -5.024, -7.099], [-5.042, -6.294, -6.226], [-2.517, -1.253, -6.235], [-5.037, -3.785, -6.228], [-7.551, -1.257, -6.226], [-2.516, -6.299, -6.234], [-2.517, -3.769, -6.241], [-7.553, -3.768, -6.222], [-7.556, -6.29, -6.224], [-5.037, -1.263, -6.229], [-3.779, -6.296, -5.344], [-8.813, -6.297, -5.336], [-8.817, -3.774, -5.345], [-3.777, -1.264, -5.34], [-3.775, -3.779, -5.344], [-6.299, -6.295, -5.336], [-6.293, -1.262, -5.334], [-1.259, -1.26, -5.339], [-6.294, -3.776, -5.338], [-3.779, -5.037, -4.454], [-8.81, -5.033, -4.452], [-6.294, -5.034, -4.451], [-6.296, -2.522, -4.448], [-3.777, -7.553, -4.452], [-3.772, -2.523, -4.45], [-3.775, -0.003, -4.45], [-1.262, -2.523, -4.45], [-8.812, -7.556, -4.448], [-2.518, -5.036, -3.561], [-2.518, -2.518, -3.561], [-7.553, -5.036, -3.561], [-7.553, -2.518, -3.561], [-7.553, 0.0, -3.561], [-5.036, -5.036, -3.561], [-5.036, -2.518, -3.561], [-5.036, 0.0, -3.561], [-2.518, 0.0, -3.561], [-2.518, -3.777, -2.67], [-2.518, -1.259, -2.67], [-7.553, -3.777, -2.67], [-7.553, -1.259, -2.67], [-2.518, -6.294, -2.67], [-5.036, -3.777, -2.67], [-5.036, -1.259, -2.67], [-7.553, -6.294, -2.67], [-5.036, -6.294, -2.67], [-8.812, -6.294, -1.78], [-1.259, -3.777, -1.78], [-6.294, -6.294, -1.78], [-6.294, -3.777, -1.78], [-6.294, -1.259, -1.78], [-3.777, -6.294, -1.78], [-3.777, -3.777, -1.78], [-3.777, -1.259, -1.78], [-1.259, -1.259, -1.78], [-8.812, -5.036, -0.89], [-1.259, -2.518, -0.89], [-6.294, -5.036, -0.89], [-6.294, -2.518, -0.89], [-6.294, 0.0, -0.89], [-3.777, -5.036, -0.89], [-3.777, -2.518, -0.89], [-3.777, 0.0, -0.89], [-1.259, 0.0, -0.89], [-7.553, -7.553, 0.0], [-7.553, -5.036, 0.0], [-5.036, -7.553, 0.0], [-5.036, -5.036, 0.0], [-5.036, -2.518, 0.0], [-2.518, -7.553, 0.0], [-2.518, -5.036, 0.0], [-2.518, -2.518, 0.0], [-7.553, -2.518, 0.0], [-7.553, -6.294, 0.89], [-7.553, -3.777, 0.89], [-5.036, -6.294, 0.89], [-5.036, -3.777, 0.89], [-5.036, -1.259, 0.89], [-2.518, -6.294, 0.89], [-2.518, -3.777, 0.89], [-2.518, -1.259, 0.89], [-7.553, -1.259, 0.89], [-3.777, -1.259, 1.78], [-6.294, -6.294, 1.78], [-1.259, -1.259, 1.78], [-3.777, -6.294, 1.78], [-3.777, -3.777, 1.78], [-6.294, -1.259, 1.78], [-8.812, -6.294, 1.78], [-8.812, -3.777, 1.78], [-6.294, -3.777, 1.78], [-6.294, -7.553, 2.67], [-6.294, -5.036, 2.67], [-3.777, -7.553, 2.67], [-3.777, -5.036, 2.67], [-3.777, -2.518, 2.67], [-8.812, -7.553, 2.67], [-8.812, -5.036, 2.67], [-1.259, -2.518, 2.67], [-6.294, -2.518, 2.67], [-2.518, -2.518, 3.561], [-2.518, 0.0, 3.561], [-7.553, -2.518, 3.561], [-2.518, -7.553, 3.561], [-2.518, -5.036, 3.561], [-5.036, -2.518, 3.561], [-7.553, -7.553, 3.561], [-7.553, -5.036, 3.561], [-5.036, -5.036, 3.561], [-5.039, -3.776, 4.447], [-5.04, -6.296, 4.446], [-7.553, -1.26, 4.447], [-7.551, -3.777, 4.447], [-2.52, -1.258, 4.449], [-2.516, -6.292, 4.446], [-2.519, -3.778, 4.451], [-7.552, -6.295, 4.45], [-5.034, -1.258, 4.45], [-1.257, -3.781, 5.338], [-1.259, -1.259, 5.335], [-3.779, -6.285, 5.332], [-6.294, -1.261, 5.338], [-8.812, -6.289, 5.338], [-3.782, -3.776, 5.34], [-6.294, -3.778, 5.343], [-6.294, -6.291, 5.346], [-3.777, -1.261, 5.347], [-1.254, -2.519, 6.218], [-6.3, 0.001, 6.22], [-1.256, 0.006, 6.212], [-3.783, -5.032, 6.23], [-6.294, -2.519, 6.229], [-8.817, -5.035, 6.23], [-3.779, -2.521, 6.234], [-6.287, -5.035, 6.238], [-6.29, -7.551, 6.234], [-2.51, -2.506, 7.117], [-2.524, -5.028, 7.12], [-7.554, -2.523, 7.116], [-0.005, -0.002, 7.11], [-7.556, -5.041, 7.118], [-5.043, 0.003, 7.117], [-2.506, 0.003, 7.116], [-5.041, -2.514, 7.128], [-5.031, -5.039, 7.138], [-7.549, -1.262, 7.993], [-2.514, -6.291, 7.993], [-7.555, -3.789, 8.001], [-2.51, -3.759, 7.997], [-7.558, -6.299, 8.006], [-2.507, -1.246, 8.008], [-5.024, -6.301, 8.012], [-5.04, -1.257, 8.01], [-5.035, -3.775, 8.013], [-1.26, -3.774, 8.915], [-8.822, -6.296, 8.914], [-1.24, -1.248, 8.919], [-6.306, -1.271, 8.926], [-3.777, -1.246, 8.923], [-3.76, -6.273, 8.926], [-6.298, -3.8, 8.927], [-3.77, -3.76, 8.927], [-6.29, -6.298, 8.921], [-8.834, -5.036, 9.753], [-1.218, -2.513, 9.753], [-6.367, -0.008, 9.763], [-3.696, -7.533, 9.767], [-6.384, -2.546, 9.778], [-3.777, 0.004, 9.782], [-3.69, -5.005, 9.791], [-6.349, -5.058, 9.794], [-3.724, -2.494, 9.788], [-5.028, -3.737, 11.311], [-5.037, -6.624, 11.345], [-5.019, -0.834, 11.363], [-2.502, -2.002, 11.45], [-7.554, -5.474, 11.474], [-2.51, -4.807, 11.538], [-7.543, -2.69, 11.544], [-2.513, -7.533, 11.551], [-6.284, -7.514, 13.554], [-3.776, -2.818, 13.605], [-6.276, -4.663, 13.625], [-3.785, -5.641, 13.694], [-6.271, -1.846, 13.71], [-1.27, -0.901, 13.726], [-8.79, -6.583, 13.731], [-1.256, -3.74, 13.736], [-7.533, -5.65, 15.876], [-2.507, -7.512, 15.888], [-7.538, -2.804, 15.883], [-5.037, -6.563, 15.888], [-2.522, -1.833, 15.878], [-2.514, -4.671, 15.883], [-5.018, -0.93, 15.884], [-5.029, -3.75, 15.893], [-8.792, -6.588, 18.121], [-1.246, -0.924, 18.126], [-1.238, -3.764, 18.131], [-6.298, -7.498, 18.135], [-3.776, -2.791, 18.129], [-3.772, -5.635, 18.124], [-6.282, -1.85, 18.116], [-6.293, -4.667, 18.124]]}, "structure_relaxed_in_r2scan": {"lattice_angstrom": [[-7.553, 0.0, 0.0], [-2.518, -7.553, 0.0], [3.762, 0.746, 33.108]], "species": ["Mo", "Mo", "Mo", "Mo", "Mo", "Mo", "Mo", "Mo", "Mo", "Mo", "Mo", "Mo", "Mo", "Mo", "Mo", "Mo", "C", "C", "C", "C", "C", "C", "C", "C", "C", "C", "C", "C", "C", "C", "C", "C", "C", "C", "C", "C", "C", "C", "C", "C", "C", "C", "C", "C", "C", "C", "C", "C", "C", "C", "C", "C", "C", "C", "C", "C", "C", "C", "C", "C", "C", "C", "C", "C", "C", "C", "C", "C", "C", "C", "C", "C", "C", "C", "C", "C", "C", "C", "C", "C", "C", "C", "C", "C", "C", "C", "C", "C", "C", "C", "C", "C", "C", "C", "C", "C", "C", "C", "C", "C", "C", "C", "C", "C", "C", "C", "C", "C", "C", "C", "C", "C", "C", "C", "C", "C", "C", "C", "C", "C", "C", "C", "C", "C", "C", "C", "C", "C", "C", "C", "C", "C", "C", "C", "C", "C", "C", "C", "C", "C", "C", "C", "C", "C", "C", "C", "C", "C", "C", "C", "C", "C", "C", "C", "C", "C", "C", "C", "C", "C", "C", "C", "C", "C", "C", "C", "C", "C", "C", "C", "C", "C", "C", "C", "C", "C", "C", "C", "C", "C", "C", "C", "C", "C", "C", "C", "C", "C", "C", "C", "C", "C", "C", "C", "C", "C", "C", "C", "C", "C", "C", "C", "C", "C", "C", "C", "C", "C", "C", "C", "C", "C", "C", "C", "Mo", "Mo", "Mo", "Mo", "Mo", "Mo", "Mo", "Mo", "Mo", "Mo", "Mo", "Mo", "Mo", "Mo", "Mo", "Mo", "Mo", "Mo", "Mo", "Mo", "Mo", "Mo", "Mo", "Mo", "Mo", "Mo", "Mo", "Mo", "Mo", "Mo", "Mo", "Mo"], "cartesian_positions_angstrom": [[-6.29, -2.554, -12.856], [-6.277, -5.378, -12.85], [-8.82, -7.277, -12.866], [-3.761, -0.656, -12.816], [-8.821, -4.451, -12.834], [-3.773, -3.475, -12.757], [-1.252, -1.634, -12.78], [-3.768, -6.335, -12.74], [-7.553, -6.326, -10.67], [-5.016, -1.51, -10.636], [-7.571, -3.582, -10.64], [-5.028, -4.315, -10.553], [-7.564, -0.808, -10.566], [-5.04, -7.164, -10.535], [-2.508, -5.523, -10.536], [-2.52, -2.579, -10.521], [-1.28, -1.264, -8.902], [-3.752, -3.771, -8.902], [-3.776, -6.296, -8.901], [-3.767, -1.278, -8.9], [-8.823, -3.758, -8.897], [-8.81, -6.276, -8.881], [-6.3, -6.315, -8.89], [-6.289, -3.781, -8.889], [-6.296, -1.257, -8.888], [-1.271, -2.513, -8.03], [-3.782, -7.551, -8.04], [-3.761, -2.527, -8.03], [-6.29, -5.041, -8.044], [-8.823, -5.026, -8.035], [-3.771, -5.038, -8.041], [-8.817, -7.55, -8.044], [-3.765, -0.009, -8.037], [-6.293, -2.519, -8.044], [-2.515, -2.523, -7.108], [-10.068, -7.555, -7.121], [-5.038, -5.033, -7.123], [-2.517, -0.002, -7.115], [-2.517, -5.04, -7.116], [-5.038, -2.52, -7.124], [-7.55, -2.513, -7.122], [-5.038, -0.004, -7.13], [-7.552, -5.034, -7.128], [-5.036, -6.294, -6.239], [-2.524, -1.263, -6.23], [-5.042, -3.776, -6.238], [-7.554, -1.258, -6.236], [-2.522, -6.296, -6.233], [-2.523, -3.782, -6.227], [-7.554, -3.778, -6.242], [-7.552, -6.296, -6.243], [-5.038, -1.258, -6.242], [-3.781, -6.297, -5.34], [-8.811, -6.292, -5.346], [-8.811, -3.777, -5.343], [-3.784, -1.258, -5.338], [-3.784, -3.779, -5.341], [-6.296, -6.291, -5.344], [-6.294, -1.257, -5.342], [-1.262, -1.26, -5.343], [-6.3, -3.775, -5.342], [-3.777, -5.038, -4.451], [-8.811, -5.034, -4.452], [-6.295, -5.035, -4.453], [-6.294, -2.516, -4.453], [-3.776, -7.556, -4.452], [-3.777, -2.52, -4.452], [-3.778, 0.002, -4.453], [-1.258, -2.518, -4.452], [-8.811, -7.55, -4.454], [-2.518, -5.036, -3.561], [-2.518, -2.518, -3.561], [-7.553, -5.036, -3.561], [-7.553, -2.518, -3.561], [-7.553, 0.0, -3.561], [-5.036, -5.036, -3.561], [-5.036, -2.518, -3.561], [-5.036, 0.0, -3.561], [-2.518, 0.0, -3.561], [-2.518, -3.777, -2.67], [-2.518, -1.259, -2.67], [-7.553, -3.777, -2.67], [-7.553, -1.259, -2.67], [-2.518, -6.294, -2.67], [-5.036, -3.777, -2.67], [-5.036, -1.259, -2.67], [-7.553, -6.294, -2.67], [-5.036, -6.294, -2.67], [-8.812, -6.294, -1.78], [-1.259, -3.777, -1.78], [-6.294, -6.294, -1.78], [-6.294, -3.777, -1.78], [-6.294, -1.259, -1.78], [-3.777, -6.294, -1.78], [-3.777, -3.777, -1.78], [-3.777, -1.259, -1.78], [-1.259, -1.259, -1.78], [-8.812, -5.036, -0.89], [-1.259, -2.518, -0.89], [-6.294, -5.036, -0.89], [-6.294, -2.518, -0.89], [-6.294, 0.0, -0.89], [-3.777, -5.036, -0.89], [-3.777, -2.518, -0.89], [-3.777, 0.0, -0.89], [-1.259, 0.0, -0.89], [-7.553, -7.553, 0.0], [-7.553, -5.036, 0.0], [-5.036, -7.553, 0.0], [-5.036, -5.036, 0.0], [-5.036, -2.518, 0.0], [-2.518, -7.553, 0.0], [-2.518, -5.036, 0.0], [-2.518, -2.518, 0.0], [-7.553, -2.518, 0.0], [-7.553, -6.294, 0.89], [-7.553, -3.777, 0.89], [-5.036, -6.294, 0.89], [-5.036, -3.777, 0.89], [-5.036, -1.259, 0.89], [-2.518, -6.294, 0.89], [-2.518, -3.777, 0.89], [-2.518, -1.259, 0.89], [-7.553, -1.259, 0.89], [-3.777, -1.259, 1.78], [-6.294, -6.294, 1.78], [-1.259, -1.259, 1.78], [-3.777, -6.294, 1.78], [-3.777, -3.777, 1.78], [-6.294, -1.259, 1.78], [-8.812, -6.294, 1.78], [-8.812, -3.777, 1.78], [-6.294, -3.777, 1.78], [-6.294, -7.553, 2.67], [-6.294, -5.036, 2.67], [-3.777, -7.553, 2.67], [-3.777, -5.036, 2.67], [-3.777, -2.518, 2.67], [-8.812, -7.553, 2.67], [-8.812, -5.036, 2.67], [-1.259, -2.518, 2.67], [-6.294, -2.518, 2.67], [-2.518, -2.518, 3.561], [-2.518, 0.0, 3.561], [-7.553, -2.518, 3.561], [-2.518, -7.553, 3.561], [-2.518, -5.036, 3.561], [-5.036, -2.518, 3.561], [-7.553, -7.553, 3.561], [-7.553, -5.036, 3.561], [-5.036, -5.036, 3.561], [-5.036, -3.777, 4.448], [-5.035, -6.295, 4.45], [-7.552, -1.259, 4.452], [-7.554, -3.776, 4.45], [-2.517, -1.259, 4.45], [-2.518, -6.295, 4.45], [-2.518, -3.777, 4.451], [-7.557, -6.294, 4.449], [-5.035, -1.259, 4.449], [-1.259, -3.775, 5.342], [-1.258, -1.263, 5.344], [-3.776, -6.297, 5.341], [-6.293, -1.257, 5.344], [-8.814, -6.295, 5.343], [-3.778, -3.782, 5.34], [-6.295, -3.777, 5.34], [-6.297, -6.296, 5.337], [-3.776, -1.263, 5.341], [-1.259, -2.52, 6.236], [-6.295, 0.003, 6.235], [-1.255, -0.004, 6.233], [-3.774, -5.04, 6.232], [-6.297, -2.517, 6.231], [-8.813, -5.035, 6.231], [-3.774, -2.523, 6.23], [-6.293, -5.037, 6.227], [-6.292, -7.555, 6.228], [-2.518, -2.516, 7.129], [-2.516, -5.034, 7.13], [-7.554, -2.519, 7.131], [0.001, 0.002, 7.134], [-7.552, -5.035, 7.124], [-5.031, 0.003, 7.124], [-2.517, -0.0, 7.123], [-5.034, -2.517, 7.119], [-5.036, -5.034, 7.118], [-7.552, -1.261, 8.019], [-2.515, -6.288, 8.019], [-7.556, -3.782, 8.014], [-2.514, -3.774, 8.014], [-7.552, -6.291, 8.011], [-2.515, -1.259, 8.013], [-5.033, -6.295, 8.0], [-5.038, -1.256, 8.003], [-5.036, -3.776, 7.998], [-1.26, -3.775, 8.937], [-8.806, -6.299, 8.933], [-1.263, -1.248, 8.935], [-6.282, -1.268, 8.928], [-3.782, -1.255, 8.931], [-3.79, -6.279, 8.925], [-6.28, -3.789, 8.92], [-3.792, -3.771, 8.921], [-6.281, -6.299, 8.926], [-8.81, -5.039, 9.778], [-1.261, -2.509, 9.776], [-6.295, -0.015, 9.772], [-3.769, -7.526, 9.78], [-6.288, -2.542, 9.781], [-3.775, 0.004, 9.792], [-3.792, -5.02, 9.795], [-6.27, -5.038, 9.793], [-3.799, -2.524, 9.789], [-5.032, -3.644, 11.412], [-5.027, -6.63, 11.426], [-5.04, -0.723, 11.426], [-2.52, -1.932, 11.433], [-7.536, -5.445, 11.469], [-2.534, -4.75, 11.516], [-7.533, -2.679, 11.537], [-2.519, -7.492, 11.559], [-6.301, -7.463, 13.632], [-3.776, -2.774, 13.639], [-6.297, -4.618, 13.681], [-3.787, -5.597, 13.698], [-6.281, -1.802, 13.73], [-1.274, -0.872, 13.737], [-8.802, -6.528, 13.755], [-1.262, -3.697, 13.744], [-7.554, -5.594, 15.9], [-2.519, -7.463, 15.905], [-7.56, -2.745, 15.903], [-5.042, -6.525, 15.895], [-2.522, -1.796, 15.9], [-2.515, -4.625, 15.903], [-5.03, -0.876, 15.904], [-5.037, -3.703, 15.898], [-8.818, -6.535, 18.103], [-1.274, -0.88, 18.094], [-1.268, -3.711, 18.097], [-6.307, -7.463, 18.096], [-3.783, -2.759, 18.096], [-3.786, -5.596, 18.093], [-6.304, -1.804, 18.101], [-6.311, -4.63, 18.094]]}}, {"contact_face": "(110)", "contact_strains_percent": [6.1, -2.8], "area_angstrom2": 50.7, "formula": "C176Mo42", "electron_barrier_eV": 3.94, "hole_barrier_eV": 1.35, "interface_energy_J_per_m2": 4.01, "k_mesh": [4, 4, 1], "largest_force_eV_per_angstrom": 0.275, "relaxation_settled": true, "thickest_mixed_layer_angstrom": 0.0, "contact_atoms": 42, "contact_atoms_over_3.6_angstrom_from_the_semiconductors": 28, "structure_from_the_learned_potential": {"lattice_angstrom": [[-5.035, 5.035, 0.0], [-2.518, -7.553, 0.0], [-1.257, 3.92, 33.017]], "species": ["Mo", "Mo", "Mo", "Mo", "Mo", "Mo", "Mo", "Mo", "Mo", "Mo", "Mo", "Mo", "Mo", "Mo", "C", "C", "C", "C", "C", "C", "C", "C", "C", "C", "C", "C", "C", "C", "C", "C", "C", "C", "C", "C", "C", "C", "C", "C", "C", "C", "C", "C", "C", "C", "C", "C", "C", "C", "C", "C", "C", "C", "C", "C", "C", "C", "C", "C", "C", "C", "C", "C", "C", "C", "C", "C", "C", "C", "C", "C", "C", "C", "C", "C", "C", "C", "C", "C", "C", "C", "C", "C", "C", "C", "C", "C", "C", "C", "C", "C", "C", "C", "C", "C", "C", "C", "C", "C", "C", "C", "C", "C", "C", "C", "C", "C", "C", "C", "C", "C", "C", "C", "C", "C", "C", "C", "C", "C", "C", "C", "C", "C", "C", "C", "C", "C", "C", "C", "C", "C", "C", "C", "C", "C", "C", "C", "C", "C", "C", "C", "C", "C", "C", "C", "C", "C", "C", "C", "C", "C", "C", "C", "C", "C", "C", "C", "C", "C", "C", "C", "C", "C", "C", "C", "C", "C", "C", "C", "C", "C", "C", "C", "C", "C", "C", "C", "C", "C", "C", "C", "C", "C", "C", "C", "C", "C", "C", "C", "C", "C", "Mo", "Mo", "Mo", "Mo", "Mo", "Mo", "Mo", "Mo", "Mo", "Mo", "Mo", "Mo", "Mo", "Mo", "Mo", "Mo", "Mo", "Mo", "Mo", "Mo", "Mo", "Mo", "Mo", "Mo", "Mo", "Mo", "Mo", "Mo"], "cartesian_positions_angstrom": [[-6.285, -2.684, -12.81], [-6.313, 0.209, -12.808], [-3.76, 2.006, -12.803], [-1.281, -1.966, -12.793], [-3.767, -0.848, -12.718], [-1.271, 0.892, -12.707], [-3.777, -3.75, -12.649], [-5.051, 1.172, -10.644], [-5.017, 3.892, -10.644], [-5.058, -1.632, -10.594], [-2.501, -5.875, -10.582], [-5.022, -4.603, -10.474], [-2.534, -2.884, -10.454], [-2.519, 0.021, -10.411], [-3.722, -6.279, -8.897], [-1.188, -1.246, -8.904], [-3.844, -1.28, -8.9], [-3.858, 1.236, -8.898], [-3.788, -3.772, -8.885], [-3.816, 3.771, -8.877], [-6.259, 1.265, -8.879], [-6.3, -1.259, -8.86], [-1.261, 0.004, -8.041], [-3.786, -0.014, -8.036], [-3.782, -5.026, -8.039], [-1.251, -2.512, -8.034], [-6.307, -2.52, -8.028], [-3.79, 2.508, -8.038], [-3.778, -2.521, -8.026], [-6.304, 0.004, -8.027], [-2.521, -0.007, -7.123], [-2.525, 2.508, -7.118], [-5.049, -2.514, -7.114], [-2.513, -2.516, -7.113], [-0.003, 0.006, -7.108], [-2.529, -5.024, -7.108], [-5.036, 2.515, -7.103], [-5.051, 0.002, -7.113], [-2.522, 1.248, -6.234], [-5.04, -3.777, -6.24], [-2.52, -6.288, -6.227], [-5.036, 1.256, -6.222], [-5.037, -1.253, -6.232], [-2.519, -3.772, -6.219], [-5.044, 3.779, -6.227], [-2.514, -1.26, -6.23], [-1.258, -3.777, -5.334], [-1.262, 1.258, -5.339], [-3.777, 1.258, -5.339], [-3.778, -1.258, -5.342], [-3.786, -3.78, -5.34], [-6.295, -1.261, -5.337], [-1.262, -1.258, -5.329], [-3.78, 3.777, -5.345], [-1.259, 0.003, -4.446], [-3.775, -0.001, -4.45], [-6.293, -0.002, -4.449], [-1.259, -2.52, -4.448], [-3.777, -5.038, -4.448], [-3.776, -2.518, -4.453], [-3.776, 2.521, -4.451], [-6.294, -2.521, -4.449], [-2.518, -5.036, -3.561], [-2.518, -2.518, -3.561], [-2.518, 0.0, -3.561], [-5.036, -2.518, -3.561], [-5.036, 0.0, -3.561], [-5.036, 2.518, -3.561], [-2.518, -7.553, -3.561], [-5.036, -5.036, -3.561], [-2.518, -3.777, -2.67], [-2.518, -1.259, -2.67], [-2.518, 1.259, -2.67], [-5.036, -1.259, -2.67], [-5.036, 1.259, -2.67], [-5.036, 3.777, -2.67], [-2.518, -6.294, -2.67], [-5.036, -3.777, -2.67], [-6.294, -1.259, -1.78], [-6.294, 1.259, -1.78], [-1.259, -1.259, -1.78], [-3.777, -3.777, -1.78], [-3.777, -1.259, -1.78], [-3.777, 1.259, -1.78], [-6.294, -3.777, -1.78], [-1.259, 1.259, -1.78], [-6.294, 0.0, -0.89], [-1.259, -2.518, -0.89], [-1.259, 0.0, -0.89], [-3.777, -2.518, -0.89], [-3.777, 0.0, -0.89], [-3.777, 2.518, -0.89], [-6.294, -2.518, -0.89], [-3.777, -5.036, -0.89], [-5.036, -2.518, 0.0], [-5.036, 0.0, 0.0], [-5.036, 2.518, 0.0], [-2.518, -5.036, 0.0], [-2.518, -2.518, 0.0], [-2.518, 0.0, 0.0], [-5.036, -5.036, 0.0], [-2.518, -7.553, 0.0], [-5.036, -1.259, 0.89], [-5.036, 1.259, 0.89], [-5.036, 3.777, 0.89], [-2.518, -3.777, 0.89], [-2.518, -1.259, 0.89], [-2.518, 1.259, 0.89], [-5.036, -3.777, 0.89], [-2.518, -6.294, 0.89], [-3.777, -3.777, 1.78], [-3.777, -1.259, 1.78], [-3.777, 1.259, 1.78], [-6.294, -1.259, 1.78], [-6.294, 1.259, 1.78], [-1.259, -1.259, 1.78], [-1.259, 1.259, 1.78], [-6.294, -3.777, 1.78], [-3.777, -2.518, 2.67], [-3.777, 0.0, 2.67], [-3.777, 2.518, 2.67], [-6.294, 0.0, 2.67], [-1.259, -2.518, 2.67], [-1.259, 0.0, 2.67], [-3.777, -5.036, 2.67], [-6.294, -2.518, 2.67], [-2.518, -5.036, 3.561], [-2.518, -2.518, 3.561], [-2.518, 0.0, 3.561], [-5.036, -2.518, 3.561], [-5.036, 0.0, 3.561], [-5.036, 2.518, 3.561], [-2.518, -7.553, 3.561], [-5.036, -5.036, 3.561], [-5.028, -1.257, 4.448], [-5.034, -3.779, 4.448], [-2.503, -1.258, 4.447], [-2.516, -6.296, 4.449], [-5.042, 1.258, 4.445], [-2.52, 1.259, 4.449], [-2.512, -3.775, 4.451], [-5.031, 3.777, 4.446], [-6.292, 1.267, 5.347], [-3.766, -1.262, 5.328], [-6.291, -1.254, 5.327], [-3.782, 1.261, 5.333], [-3.776, -3.774, 5.331], [-3.772, 3.784, 5.337], [-1.249, -1.258, 5.342], [-1.259, 1.262, 5.336], [-6.293, -2.507, 6.221], [-6.287, -0.001, 6.224], [-3.774, -2.518, 6.227], [-3.765, -0.001, 6.217], [-3.778, 2.522, 6.218], [-1.26, -2.512, 6.234], [-3.782, -5.031, 6.222], [-1.256, 0.003, 6.224], [-5.04, -5.035, 7.113], [-5.034, 2.516, 7.113], [-5.025, 0.004, 7.109], [-5.037, -2.522, 7.111], [-2.512, -7.553, 7.111], [-2.51, 0.002, 7.119], [-2.516, -5.032, 7.109], [-2.52, -2.523, 7.128], [-2.523, 1.26, 7.993], [-5.026, 1.258, 7.992], [-5.04, -1.255, 7.983], [-5.034, 3.777, 7.998], [-5.042, -3.779, 7.994], [-2.513, -6.291, 7.996], [-2.527, -1.259, 8.005], [-2.518, -3.783, 8.013], [-3.776, 1.25, 8.909], [-6.293, -3.77, 8.912], [-1.261, 1.254, 8.906], [-6.288, -1.25, 8.912], [-1.262, -1.251, 8.917], [-3.793, -1.272, 8.914], [-3.783, -3.791, 8.921], [-1.251, -3.767, 8.919], [-3.778, 2.515, 9.74], [-6.257, -2.506, 9.758], [-3.818, -0.014, 9.759], [-1.257, 0.005, 9.762], [-3.852, -2.541, 9.781], [-3.84, -5.058, 9.78], [-6.22, 0.017, 9.78], [-1.196, -2.5, 9.78], [-2.516, -3.785, 11.295], [-2.5, -0.868, 11.341], [-2.531, -6.708, 11.347], [-2.535, 2.116, 11.471], [-5.012, 2.901, 11.474], [-5.049, -2.623, 11.527], [-5.018, 0.093, 11.527], [-1.255, -0.01, 13.534], [-3.763, -4.656, 13.599], [-1.267, -2.915, 13.603], [-3.756, -1.8, 13.687], [-6.312, -0.737, 13.688], [-6.308, -3.6, 13.695], [-3.762, 1.06, 13.697], [-5.029, -2.721, 15.832], [-2.522, -6.645, 15.84], [-5.04, 3.065, 15.826], [-5.035, 0.174, 15.83], [-2.508, 1.945, 15.828], [-2.508, -0.929, 15.842], [-2.514, -3.784, 15.849], [-6.292, -3.614, 18.058], [-1.254, -0.02, 18.076], [-1.248, -2.91, 18.08], [-6.284, -0.753, 18.066], [-3.781, 1.084, 18.064], [-3.782, -1.79, 18.079], [-3.778, -4.677, 18.075]]}, "structure_relaxed_in_r2scan": {"lattice_angstrom": [[-5.035, 5.035, 0.0], [-2.518, -7.553, 0.0], [-1.258, 3.928, 33.066]], "species": ["Mo", "Mo", "Mo", "Mo", "Mo", "Mo", "Mo", "Mo", "Mo", "Mo", "Mo", "Mo", "Mo", "Mo", "C", "C", "C", "C", "C", "C", "C", "C", "C", "C", "C", "C", "C", "C", "C", "C", "C", "C", "C", "C", "C", "C", "C", "C", "C", "C", "C", "C", "C", "C", "C", "C", "C", "C", "C", "C", "C", "C", "C", "C", "C", "C", "C", "C", "C", "C", "C", "C", "C", "C", "C", "C", "C", "C", "C", "C", "C", "C", "C", "C", "C", "C", "C", "C", "C", "C", "C", "C", "C", "C", "C", "C", "C", "C", "C", "C", "C", "C", "C", "C", "C", "C", "C", "C", "C", "C", "C", "C", "C", "C", "C", "C", "C", "C", "C", "C", "C", "C", "C", "C", "C", "C", "C", "C", "C", "C", "C", "C", "C", "C", "C", "C", "C", "C", "C", "C", "C", "C", "C", "C", "C", "C", "C", "C", "C", "C", "C", "C", "C", "C", "C", "C", "C", "C", "C", "C", "C", "C", "C", "C", "C", "C", "C", "C", "C", "C", "C", "C", "C", "C", "C", "C", "C", "C", "C", "C", "C", "C", "C", "C", "C", "C", "C", "C", "C", "C", "C", "C", "C", "C", "C", "C", "C", "C", "C", "C", "Mo", "Mo", "Mo", "Mo", "Mo", "Mo", "Mo", "Mo", "Mo", "Mo", "Mo", "Mo", "Mo", "Mo", "Mo", "Mo", "Mo", "Mo", "Mo", "Mo", "Mo", "Mo", "Mo", "Mo", "Mo", "Mo", "Mo", "Mo"], "cartesian_positions_angstrom": [[-6.292, -2.671, -12.849], [-6.3, 0.187, -12.846], [-3.773, 2.012, -12.817], [-1.269, -1.984, -12.804], [-3.779, -0.85, -12.754], [-1.262, 0.884, -12.752], [-3.779, -3.76, -12.719], [-5.044, 1.14, -10.645], [-5.033, 3.923, -10.646], [-5.04, -1.667, -10.596], [-2.519, -5.858, -10.586], [-5.05, -4.563, -10.532], [-2.513, -2.953, -10.533], [-2.518, 0.012, -10.505], [-3.799, -6.287, -8.899], [-1.276, -1.236, -8.904], [-3.769, -1.258, -8.903], [-3.763, 1.24, -8.903], [-3.787, -3.773, -8.887], [-3.757, 3.766, -8.884], [-6.318, 1.276, -8.887], [-6.296, -1.251, -8.883], [-1.276, 0.011, -8.034], [-3.772, -0.006, -8.031], [-3.792, -5.027, -8.033], [-1.273, -2.508, -8.038], [-6.287, -2.514, -8.043], [-3.769, 2.514, -8.04], [-3.774, -2.516, -8.033], [-6.312, 0.008, -8.037], [-2.523, 0.005, -7.111], [-2.526, 2.522, -7.112], [-5.04, -2.51, -7.113], [-2.52, -2.518, -7.112], [0.0, -0.001, -7.128], [-2.528, -5.042, -7.112], [-5.037, 2.517, -7.128], [-5.046, 0.006, -7.122], [-2.518, 1.263, -6.231], [-5.035, -3.774, -6.231], [-2.523, -6.3, -6.234], [-5.038, 1.262, -6.236], [-5.04, -1.253, -6.232], [-2.518, -3.776, -6.232], [-5.032, 3.778, -6.243], [-2.518, -1.255, -6.235], [-1.26, -3.774, -5.337], [-1.263, 1.253, -5.336], [-3.777, 1.262, -5.34], [-3.774, -1.254, -5.344], [-3.777, -3.776, -5.338], [-6.3, -1.256, -5.338], [-1.258, -1.261, -5.348], [-3.778, 3.78, -5.34], [-1.257, -0.007, -4.451], [-3.778, 0.001, -4.452], [-6.293, 0.003, -4.451], [-1.257, -2.512, -4.452], [-3.776, -5.037, -4.452], [-3.777, -2.514, -4.454], [-3.778, 2.52, -4.452], [-6.295, -2.516, -4.452], [-2.518, -5.036, -3.561], [-2.518, -2.518, -3.561], [-2.518, 0.0, -3.561], [-5.036, -2.518, -3.561], [-5.036, 0.0, -3.561], [-5.036, 2.518, -3.561], [-2.518, -7.553, -3.561], [-5.036, -5.036, -3.561], [-2.518, -3.777, -2.67], [-2.518, -1.259, -2.67], [-2.518, 1.259, -2.67], [-5.036, -1.259, -2.67], [-5.036, 1.259, -2.67], [-5.036, 3.777, -2.67], [-2.518, -6.294, -2.67], [-5.036, -3.777, -2.67], [-6.294, -1.259, -1.78], [-6.294, 1.259, -1.78], [-1.259, -1.259, -1.78], [-3.777, -3.777, -1.78], [-3.777, -1.259, -1.78], [-3.777, 1.259, -1.78], [-6.294, -3.777, -1.78], [-1.259, 1.259, -1.78], [-6.294, 0.0, -0.89], [-1.259, -2.518, -0.89], [-1.259, 0.0, -0.89], [-3.777, -2.518, -0.89], [-3.777, 0.0, -0.89], [-3.777, 2.518, -0.89], [-6.294, -2.518, -0.89], [-3.777, -5.036, -0.89], [-5.036, -2.518, 0.0], [-5.036, 0.0, 0.0], [-5.036, 2.518, 0.0], [-2.518, -5.036, 0.0], [-2.518, -2.518, 0.0], [-2.518, 0.0, 0.0], [-5.036, -5.036, 0.0], [-2.518, -7.553, 0.0], [-5.036, -1.259, 0.89], [-5.036, 1.259, 0.89], [-5.036, 3.777, 0.89], [-2.518, -3.777, 0.89], [-2.518, -1.259, 0.89], [-2.518, 1.259, 0.89], [-5.036, -3.777, 0.89], [-2.518, -6.294, 0.89], [-3.777, -3.777, 1.78], [-3.777, -1.259, 1.78], [-3.777, 1.259, 1.78], [-6.294, -1.259, 1.78], [-6.294, 1.259, 1.78], [-1.259, -1.259, 1.78], [-1.259, 1.259, 1.78], [-6.294, -3.777, 1.78], [-3.777, -2.518, 2.67], [-3.777, 0.0, 2.67], [-3.777, 2.518, 2.67], [-6.294, 0.0, 2.67], [-1.259, -2.518, 2.67], [-1.259, 0.0, 2.67], [-3.777, -5.036, 2.67], [-6.294, -2.518, 2.67], [-2.518, -5.036, 3.561], [-2.518, -2.518, 3.561], [-2.518, 0.0, 3.561], [-5.036, -2.518, 3.561], [-5.036, 0.0, 3.561], [-5.036, 2.518, 3.561], [-2.518, -7.553, 3.561], [-5.036, -5.036, 3.561], [-5.033, -1.259, 4.451], [-5.034, -3.776, 4.45], [-2.516, -1.259, 4.451], [-2.514, -6.294, 4.451], [-5.03, 1.259, 4.452], [-2.515, 1.259, 4.452], [-2.517, -3.776, 4.45], [-5.034, 3.777, 4.45], [-6.291, 1.254, 5.339], [-3.775, -1.258, 5.343], [-6.291, -1.262, 5.343], [-3.773, 1.261, 5.344], [-3.776, -3.778, 5.341], [-3.774, 3.777, 5.34], [-1.257, -1.259, 5.34], [-1.256, 1.259, 5.342], [-6.294, -2.522, 6.232], [-6.292, -0.004, 6.231], [-3.775, -2.517, 6.23], [-3.779, 0.002, 6.23], [-3.775, 2.521, 6.23], [-1.255, -2.521, 6.225], [-3.778, -5.034, 6.23], [-1.26, -0.001, 6.229], [-5.036, -5.035, 7.126], [-5.033, 2.517, 7.124], [-5.034, -0.0, 7.131], [-5.035, -2.517, 7.128], [-2.52, -7.555, 7.121], [-2.518, 0.004, 7.122], [-2.517, -5.036, 7.119], [-2.513, -2.518, 7.116], [-2.522, 1.264, 8.009], [-5.031, 1.258, 8.014], [-5.037, -1.259, 8.016], [-5.034, 3.772, 8.007], [-5.042, -3.774, 8.011], [-2.521, -6.298, 8.001], [-2.517, -1.258, 7.999], [-2.519, -3.775, 7.999], [-3.77, 1.255, 8.935], [-6.302, -3.77, 8.932], [-1.255, 1.257, 8.924], [-6.308, -1.246, 8.924], [-1.267, -1.255, 8.924], [-3.765, -1.27, 8.924], [-3.768, -3.784, 8.92], [-1.27, -3.768, 8.921], [-3.776, 2.52, 9.771], [-6.317, -2.497, 9.771], [-3.758, -0.02, 9.774], [-1.256, 0.001, 9.775], [-3.764, -2.539, 9.793], [-3.76, -5.036, 9.79], [-6.313, 0.023, 9.793], [-1.272, -2.515, 9.791], [-2.522, -3.786, 11.393], [-2.528, -0.822, 11.418], [-2.51, -6.765, 11.42], [-2.52, 2.087, 11.477], [-5.036, 2.926, 11.483], [-5.044, -2.66, 11.534], [-5.032, 0.123, 11.534], [-1.261, -0.013, 13.604], [-3.779, -4.656, 13.64], [-1.261, -2.924, 13.643], [-3.771, -1.79, 13.694], [-6.303, -0.75, 13.705], [-6.301, -3.62, 13.737], [-3.775, 1.075, 13.734], [-5.036, -2.721, 15.875], [-2.534, -6.656, 15.876], [-5.046, 3.061, 15.882], [-5.041, 0.174, 15.87], [-2.508, 1.949, 15.881], [-2.507, -0.922, 15.876], [-2.522, -3.788, 15.875], [-6.294, -3.61, 18.079], [-1.258, -0.019, 18.084], [-1.253, -2.906, 18.071], [-6.282, -0.743, 18.078], [-3.792, 1.077, 18.077], [-3.791, -1.794, 18.073], [-3.781, -4.678, 18.078]]}}], "run_times": ["structure search with the learned potential PET-MAD, 4 runs (197 to 246 atoms): 825 to 1,418 s each on 16 vCPUs (AMD EPYC, Intel Xeon).", "r²SCAN relaxation in our DFT code, 2 runs (218 to 246 atoms): 270 to 442 s each on 16 vCPUs (AMD EPYC).", "r²SCAN single point in our DFT code (246 atoms): 654 s on 16 vCPUs (AMD EPYC).", "r²SCAN single point in our DFT code (218 atoms): 139 s on 16 vCPUs (AMD EPYC)."]}